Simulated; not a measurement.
{"formula": "MnTaS4", "space_group": "P2/m", "property": "magnetic ground state among collinear orders", "method": {"name": "r²SCAN+rVV10", "program": "dft", "known_error": "On metals of V to Ni other than oxides and halides in our tests, it told rightly whether a magnet has a net moment or is an antiferromagnet in 82 of 96, made strong magnets' net moments 14% too large on average, and gave moments to 13 of 22 that have no magnetic order. Its competing phases and elements may have used any of our builds. Put on one zero, their energies agreed within 0.13 meV per atom in nine of ten, but about one magnetic run in fifty ended in another state."}, "notes": ["The moments are spins alone, and a site's is that within a sphere whose radius is about 0.4 of its atom's shortest bond.", "A label such as S1 counts that element's sites, in the structure's order.", "The values with spin–orbit coupling rest on a further run, with no atom moved and the spins started along c. All the others leave it out.", "The polarisation is averaged over about 0.1 eV.", "Moments that are too large can reverse the polarisation's sign, as they do in iron.", "In our tests, without rVV10, r²SCAN made most magnetic metals' net moments too large, a few by over half. A weak moment can be several times too large, and even a large one may not be real.", "Without a U, r²SCAN+rVV10 can turn an insulating sulfide or selenide with moments into a metal, as r²SCAN did GaV₄S₈ in our tests, though most such metals had no gap in HSE06 either."], "caution": "Some of these results are doubtful; see the notes after them.", "values": {"magnetic_order": "ferromagnetic", "kind_of_order_is_decided_in_this_method": true, "net_moment_μB_per_formula_unit": 3.88, "magnetisation_T": 0.38, "site_moments_μB": {"Mn": 3.53, "Ta": 0.16, "S1": -0.04, "S2": -0.03}, "spin_polarisation_at_fermi_level_percent": 46, "with_spin_orbit": {"sizes_of_spin_moments_μB": {"Mn": 3.53}, "net_spin_moment_μB_per_formula_unit": 3.84}, "without_it_on_the_same_k_points": {"sizes_of_spin_moments_μB": {"Mn": 3.53}, "net_spin_moment_μB_per_formula_unit": 3.84}, "list_of_orders": [{"order": "parallel spins", "energy_meV_per_magnetic_atom": 0}, {"order": "spins opposed in none of the Mn–Mn pairs at 3.45 Å, all at 5.75 Å and none at 5.94 Å", "energy_meV_per_magnetic_atom": 7.0}, {"order": "spins opposed in all of the Mn–Mn pairs at 3.45 Å, all at 5.75 Å and all at 5.94 Å", "energy_meV_per_magnetic_atom": 20}, {"order": "spins opposed in all of the Mn–Mn pairs at 3.45 Å, half at 5.75 Å and all at 5.94 Å", "energy_meV_per_magnetic_atom": 26}]}, "structure": {"cell": {"a": 5.943, "b": 3.448, "c": 5.755, "beta": 90}, "sites": [["Mn", "1a", 0, 0, 0], ["Ta", "1e", 0.5, 0.5, 0], ["S", "2m", 0.3263, 0, 0.752], ["S", "2n", 0.1675, 0.5, 0.2396]], "relaxed_in": "r²SCAN+rVV10", "starting_structure": "a calculated one from the Alexandria database"}, "ground_state": {"method": "r²SCAN+rVV10", "program": "dft", "energy_above_hull_meV_per_atom": 27}, "notes_on_the_results": {"notes": ["By their coarse meshes of k-points, the list's energies can be several meV off.", "This is the lowest state found from 14 collinear starts. The list's distances and energies, per Mn, are from rougher runs with fewer k-points, on the structure relaxed from parallel spins. With the two compared states relaxed and with the full k-points, the best other state lies 7.6 meV per Mn higher. The list leaves out further states, from +32 up.", "It isn't a half-metal: the minority spin has a gap of 0.41 eV, but the Fermi level lies 0.26 eV above it."]}}